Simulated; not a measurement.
{"formula": "V2GaN", "space_group": "R3m", "property": "plasma frequency and Fermi velocity", "method": {"name": "r²SCAN", "program": "The DFT code and BoltzTraP2 26.3.1", "known_error": "In our tests on 28 metals, its plasma frequencies missed the measured ones by 13% in the median and were mostly too high, most of all in the magnets Fe and FeSn, at 1.7 and 2.6 times the measured."}, "notes": ["BoltzTraP2 interpolated the bands from 663 irreducible k-points. The sums over the Fermi surface are at 300 K, without spin–orbit coupling, averaged over magnetic domains. The plasma frequency is Drude's, unscreened. All electrons are taken to have one mean free path λ, which isn't calculated. Correlations that make electrons heavier are left out.", "These are the figures of the magnetic order that is given, and can change much with that order."], "caution": "The crystal's structure or ground state is in some doubt; see the notes after the results.", "values": {"plasma_frequency_eV": 3.39, "rms_fermi_velocity_1e5_m_per_s": 2.86, "resistivity_times_mean_free_path_1e-16_ohm_m2": 13.4, "lowest_plasma_frequency_eV": 2.11, "highest_plasma_frequency_eV": 3.87, "resistivity_times_mean_free_path_along_best_axis_1e-16_ohm_m2": 10.9, "resistivity_times_mean_free_path_along_worst_axis_1e-16_ohm_m2": 25.4}, "structure": {"cell": {"a": 2.857, "c": 19.529}, "sites": [["V", "3a", 0, 0, 0], ["V", "3a", 0, 0, 0.2174], ["Ga", "3a", 0, 0, 0.4414], ["N", "3a", 0, 0, 0.6089]], "relaxed_in": "r²SCAN", "starting_structure": "a calculated one from the Alexandria database"}, "ground_state": {"method": "r²SCAN", "program": "dft", "energy_above_hull_meV_per_atom": 21, "magnetic_order": "antiferromagnetic", "kind_of_order_is_decided_in_this_method": false}, "notes_on_the_results": {"notes": ["The plasma frequency is 3.87 eV in the ab plane and 2.11 along c, with a root mean square of 3.39. On their own k-mesh, these sums have 0.62 states per eV and atom at the Fermi level.", "The resistivity times λ is 10.9 × 10⁻¹⁶ Ω m² in the ab plane and 25.4 along c, with a harmonic mean of 13.4.", "The remaining notes are on the crystal's structure and ground state.", "Another structure of this formula, one from the Materials Project in space group P6_3/mmc, lies 14 meV per atom below the crystal.", "The magnetic order is undecided, since the lowest states are too close to rank with confidence. DFT often gives a metal weak moments that the real one lacks, so this one's may not be real."]}, "run_times": {"this_property": ["r²SCAN single point with band energies, 3 runs (8 atoms, 3,136 k-points, spin-polarised): from 53 s (bands at 238 k-points) to 64 s (bands at 320 k-points) on 16 vCPUs (AMD EPYC), summing to 2.9 min.", "BoltzTraP2, band interpolation and Boltzmann transport, 2 runs (8 atoms, 10 bands): 7 s (238 irreducible k-points) and 9 s (663 irreducible k-points) on 4 vCPUs (AMD EPYC).", "Together these used 48 vCPU-minutes."]}}